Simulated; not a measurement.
{"formula": "FeTa2S6", "space_group": "Cm", "property": "infrared spectrum", "method": {"name": "r²SCAN+rVV10, from the harmonic vibrations at Γ and the Born charges, with the response to a field in r²SCAN", "program": "dft", "known_error": "In our tests of r²SCAN on 200 measured infrared and Raman lines of 41 crystals, half of the frequencies were within 1.6% and nine in ten within 7%, soft ones worst, but no intensity was compared with a measurement."}, "notes": ["By symmetry, the optical modes are 13A′ + 11A″, seen in both Raman and infrared spectra.", "Only a few kinds of bond are examined in naming a mode's motion, so it may also stretch others.", "The lines are at their harmonic, transverse frequencies. Stability away from Γ wasn't calculated. Intensities are areas, averaged over directions and for a mole of the formula as it's written. A relative one has the largest as 100. Brackets give the direction of the field that is absorbed. Only the main shares of the kinetic energy are given.", "The values leave out spin–orbit coupling.", "The remaining notes are on the crystal's structure and ground state.", "The gap in r²SCAN+rVV10 is typically 20 to 30% too narrow, by our tests."], "caution": "Some of these results are doubtful; see the notes after them.", "values": {"infrared_active_lines": 24, "strongest_line_cm-1": 181, "its_intensity_km_per_mol": 312, "total_intensity_km_per_mol": 1253, "highest_polar_longitudinal_frequency_cm-1": 414, "lines": [{"frequency_cm-1": 108, "symmetry": "A″ (∥ b)", "relative_intensity": 0, "raman_active": true, "kinetic_energy": "Ta 85%"}, {"frequency_cm-1": 152, "symmetry": "A′ (⊥ b)", "relative_intensity": 2, "raman_active": true, "kinetic_energy": "Ta 86%"}, {"frequency_cm-1": 153, "symmetry": "A″ (∥ b)", "relative_intensity": 2, "raman_active": true, "kinetic_energy": "Ta 87%"}, {"frequency_cm-1": 181, "symmetry": "A″ (∥ b)", "relative_intensity": 99, "raman_active": true, "kinetic_energy": "Fe 43%, S 33%, Ta 24%"}, {"frequency_cm-1": 181, "symmetry": "A′ (⊥ b)", "relative_intensity": 100, "raman_active": true, "kinetic_energy": "Fe 43%, S 33%, Ta 24%"}, {"frequency_cm-1": 197, "symmetry": "A′ (⊥ b)", "relative_intensity": 5, "raman_active": true, "kinetic_energy": "S 40%, Fe 37%, Ta 22%"}, {"frequency_cm-1": 241, "symmetry": "A″ (∥ b)", "relative_intensity": 0, "raman_active": true, "kinetic_energy": "S 100%", "motion": "stretches Fe–S"}, {"frequency_cm-1": 243, "symmetry": "A′ (⊥ b)", "relative_intensity": 0, "raman_active": true, "kinetic_energy": "S 100%", "motion": "stretches Fe–S"}, {"frequency_cm-1": 299, "symmetry": "A″ (∥ b)", "relative_intensity": 0, "raman_active": true, "kinetic_energy": "S 85%", "motion": "stretches Ta–S"}, {"frequency_cm-1": 303, "symmetry": "A′ (⊥ b)", "relative_intensity": 0, "raman_active": true, "kinetic_energy": "S 100%", "motion": "stretches Ta–S"}, {"frequency_cm-1": 303, "symmetry": "A″ (∥ b)", "relative_intensity": 0, "raman_active": true, "kinetic_energy": "S 100%", "motion": "stretches Ta–S"}, {"frequency_cm-1": 310, "symmetry": "A′ (⊥ b)", "relative_intensity": 0, "raman_active": true, "kinetic_energy": "S 100%", "motion": "stretches Fe–S"}, {"frequency_cm-1": 334, "symmetry": "A″ (∥ b)", "relative_intensity": 76, "raman_active": true, "kinetic_energy": "S 70%, Fe 26%", "motion": "stretches Fe–S"}, {"frequency_cm-1": 334, "symmetry": "A′ (⊥ b)", "relative_intensity": 72, "raman_active": true, "kinetic_energy": "S 74%, Fe 20%", "motion": "stretches Fe–S and Ta–S"}, {"frequency_cm-1": 337, "symmetry": "A″ (∥ b)", "relative_intensity": 2, "raman_active": true, "kinetic_energy": "S 99%", "motion": "stretches Ta–S"}, {"frequency_cm-1": 338, "symmetry": "A″ (∥ b)", "relative_intensity": 0, "raman_active": true, "kinetic_energy": "S 99%", "motion": "stretches Ta–S"}, {"frequency_cm-1": 340, "symmetry": "A′ (⊥ b)", "relative_intensity": 3, "raman_active": true, "kinetic_energy": "S 99%", "motion": "stretches Ta–S"}, {"frequency_cm-1": 343, "symmetry": "A′ (⊥ b)", "relative_intensity": 8, "raman_active": true, "kinetic_energy": "S 64%, Fe 24%", "motion": "stretches Fe–S and Ta–S"}, {"frequency_cm-1": 343, "symmetry": "A″ (∥ b)", "relative_intensity": 3, "raman_active": true, "kinetic_energy": "S 69%, Fe 18%", "motion": "stretches Ta–S and Fe–S"}, {"frequency_cm-1": 347, "symmetry": "A′ (⊥ b)", "relative_intensity": 16, "raman_active": true, "kinetic_energy": "S 73%, Fe 17%", "motion": "stretches Fe–S and Ta–S"}, {"frequency_cm-1": 393, "symmetry": "A′ (⊥ b)", "relative_intensity": 7, "raman_active": true, "kinetic_energy": "S 87%", "motion": "stretches Ta–S"}, {"frequency_cm-1": 396, "symmetry": "A″ (∥ b)", "relative_intensity": 6, "raman_active": true, "kinetic_energy": "S 87%", "motion": "stretches Ta–S"}, {"frequency_cm-1": 404, "symmetry": "A′ (⊥ b)", "relative_intensity": 0, "raman_active": true, "kinetic_energy": "S 55%, Fe 36%", "motion": "stretches Fe–S and Ta–S"}, {"frequency_cm-1": 414, "symmetry": "A′ (⊥ b)", "relative_intensity": 0, "raman_active": true, "kinetic_energy": "S 100%", "motion": "stretches Ta–S"}]}, "structure": {"cell": {"a": 5.59, "b": 9.678, "c": 6.384, "beta": 106.78}, "sites": [["Fe", "2a", 0, 0, 0], ["Ta", "4b", -0.0003, 0.3333, 0.0004], ["S", "2a", 0.6031, 0, 0.7535], ["S", "2a", 0.7646, 0, 0.2456], ["S", "4b", 0.0765, 0.1582, 0.754], ["S", "4b", 0.2392, 0.1582, 0.2468]], "relaxed_in": "r²SCAN+rVV10", "starting_structure": "a calculated one, made by putting other elements into a structure from the Materials Project or the Crystallography Open Database and relaxing it with the learned potential PET-OMat"}, "ground_state": {"method": "r²SCAN+rVV10", "program": "dft", "energy_above_hull_meV_per_atom": 42, "magnetic_order": "none"}, "notes_on_the_results": {"notes": ["The second strongest line, at 181 cm⁻¹, is 99% as strong as the strongest, so a small error could make them change places.", "The Born charges, as means over directions and each element's atoms, are −3.73 for Fe, 2.45 for Ta and −0.20 for S. A line's dipole needn't follow from the mean Born charges, since their principal values run from −4.90 to −1.45 for Fe, from 1.10 to 3.15 for Ta and from −0.53 to 0.38 for S."]}, "run_times": {"this_property": ["r²SCAN+rVV10 finite-difference Γ-point phonons with their ground state (9 atoms, 180 k-points): 87 s on 16 vCPUs (AMD EPYC).", "r²SCAN DFPT permittivity and Born charges with their ground state (9 atoms, 180 k-points, further k-points of its own for the field's response): 31 s on 16 vCPUs (AMD EPYC).", "Together these used 31 vCPU-minutes."]}}